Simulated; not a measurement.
{"material": "AlN with Ti on 2.08% of the cation sites and C on 2.08% of the anion sites, stress-free", "series": ["AlN with 1 X on cation sites and 1 C on anion sites, in a cell of 48 formula units, stress-free: the element X changes", "Wurtzites with 1 Ti on cation sites and 1 C on anion sites, in a cell of 48 formula units, stress-free: the host changes", "AlN with n Ti on cation sites and n C on anion sites, in a cell of 48 formula units, stress-free: the number n changes"], "method": "Plane-wave PAW DFT in our DFT code, with static nuclei, in a neutral periodic cell of 48 formula units, Al47TiCN47. Structures were searched with the learned potential PET-MAD, which also proposed the steps, and relaxed on r²SCAN+rVV10's forces at the k-point (¼, ¼, ¼). Values in r²SCAN, PBEsol and LDA are each relaxed again in that functional, on its own lattice, and HSE06's are single points on the r²SCAN+rVV10 structures. Energies, gaps and charges are taken on four k-points that include Γ, after a search for lower electronic states, which also tries spin in the main method, and in the others if the gap is narrow. A gap is between the last filled and the first empty level there, a defect's included. The smooth cutoff is centred at 570 eV, or 510 eV in HSE06. The cell's size and c/a are free, and it keeps its hexagonal shape. The cations are in one fixed quasi-random arrangement. Coordinations are Hoppe's effective ones, with their weighted bond lengths. The dopants' and vacancies' sites aren't searched again in the reversed state, so it can differ in energy. Uniform reversal is a climbing elastic band on which the columns of atoms along c are held in step. The atoms are otherwise free. A barrier is its top over the starting state. That top wasn't tested for a second unstable direction, so a lower way may lie beside it. The polarisation is half the charge that a reversal moves along c, by Berry phases. Those phases, and the images' and the reversed state's energies, are at (¼, ¼, ¼). The steepest slope is the field along c at which the band's own path would run downhill throughout. Nothing is relaxed in a field, so it only estimates the intrinsic coercive field. Real films switch by nuclei and moving walls, at lower fields. The free path holds no atoms, and its barrier depends on the cell's size. It was searched with PET-MAD, on which its way between the saddles rests. The other methods have only the saddle that is highest in the main one.", "known_errors": ["The checks against measurements give mean differences, for r²SCAN+rVV10 unless another method is named. Our marks were set beforehand. A value's is in brackets, and changes between compositions or stresses have to be within 50% of their size, with 80% going the right way.", "The polarisation, against the remanent one of AlScN, AlBN, AlYN, AlGdN, GaScN and ZnMgO films: 7% off on 15 values (mark 10%); the changes are 37% off; 6 of 6 go the right way. This met our marks.", "The steepest slope of a uniform reversal's energy against its polarisation, in stress-free cells, against alloy films' coercive fields: 4.0 times as large on 9 values (mark 50%). This missed our marks. In clamped AlScN it's 6 times. Films switch by nuclei and moving walls.", "That slope's relative changes, against those of coercive fields: the changes are 39% off; 12 of 14 go the right way. This met our marks.", "Barriers have no measured values. Other dopants weren't checked, nor the effects of vacancies.", "VASP's r²SCAN+rVV10 differs by 1% on 6 barriers (of 228 meV per formula unit on average).", "In undoped crystals, on 24 barriers (of 409 meV per formula unit on average), the differences from the RPA are 3% for r²SCAN+rVV10, 4% for r²SCAN, 8% for PBEsol, 4% for LDA and 2% for HSE06.", "The free path is searched twice, the second time harder, and the lower sound one is kept. ", "Our DFT code warns that the Berry phases' mesh is coarse, but 2×2×4 k-points changed 7 polarisations by 0.2% at most.", "Another quasi-random arrangement of the dopants changed 12 uniform barriers by 4% on average, and 19 meV per formula unit at most."], "starting_state": {"r²SCAN+rVV10": {"a_A": 3.113, "c_A": 4.972, "c_over_a": 1.597, "mean_u": 0.3822, "least_and_most_buckling_of_a_column_A": [0.56, 0.59], "volume_per_cation_site_A3": 20.86, "by_element": {"Al": {"coordination": 4.0, "bond_A": 1.892, "bader_charge_e": 2.5}, "Ti": {"coordination": 4.0, "bond_A": 1.939, "bader_charge_e": 1.95}, "N": {"coordination": 4.0, "bond_A": 1.892, "bader_charge_e": -2.48}, "C": {"coordination": 4.0, "bond_A": 1.927, "bader_charge_e": -2.59}}}, "gap_eV": {"r²SCAN+rVV10": 3.94, "HSE06": 4.99}}, "uniform_reversal": {"by the layered hexagonal structure": {"motion": "Each buckled layer flattens, and buckles the other way.", "barrier_meV_per_formula_unit": {"r²SCAN+rVV10": 214.8, "r²SCAN": 223.4, "PBEsol": 182.8, "LDA": 182.0, "HSE06": 212.3}, "polarisation_uC_per_cm2": {"r²SCAN+rVV10": 134.0, "r²SCAN": 133.8, "PBEsol": 132.8, "LDA": 135.0}, "steepest_slope_as_a_field_there_and_back_MV_per_cm": {"r²SCAN+rVV10": [29.9, 28.8], "r²SCAN": [31.2, 29.6], "PBEsol": [25.9, 24.9], "LDA": [26.5, 25.4]}, "reversed_state's_energy_meV_per_formula_unit": {"r²SCAN+rVV10": 8.0, "r²SCAN": 8.1, "PBEsol": 7.3, "LDA": 7.6}, "r²SCAN+rVV10": {"anions'_mean_travel_against_the_cations_A": 1.164, "effective_charge_of_an_anion_over_that_travel_e": -3.0, "images": {"charge_switched_uC_per_cm2": [0.0, 8.4, 20.1, 38.1, 64.0, 97.1, 133.8, 171.3, 204.0, 229.5, 247.3, 259.0, 268.0], "energy_meV_per_formula_unit": [0.0, 17.5, 62.1, 127.3, 188.5, 211.5, 205.2, 214.9, 191.1, 130.6, 67.5, 25.2, 8.0], "largest_force_left_eV_per_A": 0.07}}, "top": {"r²SCAN+rVV10": {"a_A": 3.267, "c_A": 4.268, "c_over_a": 1.306, "mean_u": 0.5301, "least_and_most_buckling_of_a_column_A": [-0.13, -0.08], "volume_per_cation_site_A3": 19.72, "by_element": {"Al": {"coordination": 4.3, "bond_A": 1.926, "bader_charge_e": 2.52}, "Ti": {"coordination": 4.8, "bond_A": 2.0, "bader_charge_e": 2.04}, "N": {"coordination": 4.3, "bond_A": 1.927, "bader_charge_e": -2.5}, "C": {"coordination": 4.9, "bond_A": 1.965, "bader_charge_e": -2.88}}}, "gap_eV": {"r²SCAN+rVV10": 2.55, "HSE06": 3.53}}}}, "lowest_free_path_found": {"search": "PET-MAD relaxed 10 paths, towards 1 reversed state. The one that was kept, by its r²SCAN+rVV10 top, began as the route by the layered hexagonal structure, taken by single columns. It has 22 high summits in PET-MAD, of which r²SCAN+rVV10 refined 1.", "barrier_meV_per_formula_unit": {"r²SCAN+rVV10": 92.2, "r²SCAN": 88.7, "PBEsol": 89.5, "LDA": 92.9, "HSE06": 89.2}, "r²SCAN+rVV10": {"barrier_eV_per_cell": 4.43, "barrier_over_the_lowest_uniform_one": 0.43, "columns_at_the_top": {"under a fifth of the way": 18, "on their way": 1, "over four fifths of the way": 5}}, "top": {"r²SCAN+rVV10": {"a_A": 3.125, "c_A": 5.028, "c_over_a": 1.609, "mean_u": 0.4357, "least_and_most_buckling_of_a_column_A": [-0.61, 0.62], "volume_per_cation_site_A3": 21.26, "by_element": {"Al": {"coordination": 3.9, "bond_A": 1.887, "bader_charge_e": 2.5}, "Ti": {"coordination": 4.0, "bond_A": 1.941, "bader_charge_e": 1.94}, "N": {"coordination": 3.9, "bond_A": 1.887, "bader_charge_e": -2.49}, "C": {"coordination": 4.0, "bond_A": 1.926, "bader_charge_e": -2.6}}}, "gap_eV": {"r²SCAN+rVV10": 3.83, "HSE06": 4.8}}}, "changes": {"from": "AlN, stress-free", "the barrier to uniform reversal by the layered hexagonal structure, in meV per formula unit": {"r²SCAN+rVV10": -11.4, "r²SCAN": -11.4, "PBEsol": -11.7, "LDA": -12.1, "HSE06": -11.3, "methods_agree_on_the_sign": "yes"}, "the barrier on the lowest free path found, in meV per formula unit": {"r²SCAN+rVV10": -2.8, "r²SCAN": -2.7, "PBEsol": -3.0, "LDA": -3.1, "HSE06": -2.8, "methods_agree_on_the_sign": "yes"}, "the polarisation that reverses by the layered hexagonal structure, in μC/cm²": {"r²SCAN+rVV10": -1.0, "r²SCAN": -0.9, "PBEsol": -1.0, "LDA": -1.0, "methods_agree_on_the_sign": "yes"}}, "r²SCAN+rVV10_structure_at_the_top_by_the_layered_hexagonal_structure": {"cell_A": [[9.801, 0.0, 0.0], [0.0, 11.317, 0.0], [0.0, 0.0, 8.535]], "fractional_positions": {"Al": "0.9999 0.9997 0.9637; 0.1667 0.2508 0.9634; 0.9999 0.1669 0.2117; 0.1666 0.4174 0.2124; 0.9973 0.0006 0.4616; 0.1643 0.2528 0.4619; 0.0008 0.1663 0.7140; 0.1662 0.4181 0.7131; 0.9995 0.4998 0.9633; 0.1660 0.7496 0.9635; 0.9994 0.6662 0.2124; 0.1669 0.9166 0.2127; 0.9990 0.4997 0.4622; 0.1653 0.7469 0.4618; 0.9989 0.6657 0.7131; 0.1626 0.9144 0.7142; 0.3333 0.0002 0.9545; 0.4999 0.2508 0.9634; 0.3333 0.1670 0.2130; 0.5001 0.4174 0.2124; 0.5023 0.2528 0.4620; 0.3333 0.1713 0.7139; 0.5004 0.4182 0.7131; 0.3333 0.5003 0.9624; 0.5006 0.7496 0.9635; 0.3333 0.6666 0.2118; 0.4998 0.9166 0.2127; 0.3333 0.5005 0.4632; 0.5014 0.7469 0.4618; 0.3333 0.6676 0.7138; 0.5041 0.9144 0.7142; 0.6668 0.9997 0.9637; 0.8333 0.2496 0.9616; 0.6668 0.1669 0.2117; 0.8333 0.4158 0.2124; 0.6693 0.0006 0.4616; 0.8333 0.2495 0.4640; 0.6658 0.1662 0.7140; 0.8333 0.4160 0.7132; 0.6671 0.4998 0.9633; 0.8333 0.7499 0.9632; 0.6672 0.6662 0.2124; 0.8333 0.9165 0.2122; 0.6677 0.4997 0.4622; 0.8333 0.7498 0.4623; 0.6678 0.6657 0.7132; 0.8333 0.9160 0.7133", "Ti": "0.3333 0.0001 0.4802", "N": "0.9995 0.0006 0.2280; 0.1656 0.2509 0.2282; 0.0002 0.1666 0.4791; 0.1660 0.4184 0.4780; 0.9983 0.9994 0.7285; 0.1660 0.2524 0.7282; 0.0002 0.1667 0.9772; 0.1667 0.4175 0.9783; 0.9994 0.4997 0.2276; 0.1665 0.7489 0.2282; 0.9987 0.6655 0.4778; 0.1604 0.9132 0.4746; 0.9992 0.4998 0.7287; 0.1648 0.7484 0.7282; 0.9995 0.6663 0.9785; 0.1658 0.9159 0.9813; 0.3334 0.0002 0.2319; 0.5010 0.2509 0.2283; 0.3333 0.1737 0.4745; 0.5006 0.4184 0.4780; 0.5006 0.2524 0.7282; 0.3333 0.1681 0.9814; 0.5000 0.4175 0.9784; 0.3333 0.5003 0.2284; 0.5002 0.7489 0.2282; 0.3333 0.6670 0.4789; 0.5063 0.9131 0.4747; 0.3333 0.5007 0.7279; 0.5019 0.7484 0.7283; 0.3333 0.6670 0.9774; 0.5009 0.9159 0.9812; 0.6672 0.0006 0.2280; 0.8333 0.2494 0.2286; 0.6664 0.1666 0.4791; 0.8333 0.4159 0.4782; 0.6684 0.9994 0.7285; 0.8333 0.2494 0.7278; 0.6664 0.1667 0.9772; 0.8333 0.4159 0.9781; 0.6673 0.4997 0.2276; 0.8333 0.7500 0.2280; 0.6680 0.6655 0.4778; 0.8333 0.9161 0.4777; 0.6675 0.4998 0.7287; 0.8333 0.7498 0.7283; 0.6672 0.6663 0.9785; 0.8333 0.9164 0.9787", "C": "0.3334 0.0003 0.7212"}}, "run_times": ["one route's r²SCAN+rVV10 relaxations and elastic bands in our DFT code, with starts and steps from PET-MAD (96 atoms): 590 s on 8 vCPUs (AMD EPYC 9755).", "a search for paths with PET-MAD, and its r²SCAN+rVV10 saddles in our DFT code, 2 runs (96 atoms): 2,724 to 6,267 s each on 16 vCPUs (AMD EPYC 9755).", "r²SCAN+rVV10 single points in our DFT code, with a search for lower electronic states and Bader charges (96 atoms): 503 s on 8 vCPUs (AMD EPYC 9755).", "the phases, bands and saddle relaxed again in r²SCAN, in our DFT code, with steps from PET-MAD (96 atoms): 914 s on 8 vCPUs (AMD EPYC 9755).", "r²SCAN single points in our DFT code, with a search for lower electronic states (96 atoms): 193 s on 8 vCPUs (AMD EPYC 9755).", "the phases, bands and saddle relaxed again in PBEsol, in our DFT code, with steps from PET-MAD (96 atoms): 364 s on 8 vCPUs (AMD EPYC 9755).", "PBEsol single points in our DFT code, with a search for lower electronic states (96 atoms): 82 s on 8 vCPUs (AMD EPYC 9755).", "the phases, bands and saddle relaxed again in LDA, in our DFT code, with steps from PET-MAD (96 atoms): 194 s on 8 vCPUs (AMD EPYC 9755).", "LDA single points in our DFT code, with a search for lower electronic states (96 atoms): 76 s on 8 vCPUs (AMD EPYC 9755).", "HSE06 single points in our DFT code, with a search for lower electronic states (96 atoms): 34 s on one H100.", "r²SCAN+rVV10 single points in our DFT code, with a search for lower electronic states and Berry phases (96 atoms): 330 s on 8 vCPUs (AMD EPYC 9755).", "r²SCAN single points in our DFT code, with a search for lower electronic states and Berry phases (96 atoms): 455 s on 8 vCPUs (AMD EPYC 9755).", "PBEsol single points in our DFT code, with a search for lower electronic states and Berry phases (96 atoms): 76 s on 8 vCPUs (AMD EPYC 9755).", "LDA single points in our DFT code, with a search for lower electronic states and Berry phases (96 atoms): 91 s on 8 vCPUs (AMD EPYC 9755)."]}